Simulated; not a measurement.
{"formula": "NiRuIrPt", "space_group": "P4mm", "property": "magnetic moments under pressure", "method": {"name": "r²SCAN, from cells of slightly less and more volume with the shape and atoms relaxed, at 0 K", "program": "dft", "known_error": "In our tests of r²SCAN on three strongly magnetic metals, the net moment's fall with pressure was within 12% of the measured one in two of them, but three times too small in YFe₂, and in 29 crystals whose d ln m/d ln V was 1 or more, another meta-GGA found no magnetic order in half, and typically differed by a factor of two in the rest."}, "notes": ["The values leave out spin–orbit coupling.", "The remaining notes are on the crystal's structure and ground state.", "r²SCAN can give a metal moments that are too large, or that the real one lacks, and can choose the wrong order."], "caution": "The crystal's structure or ground state is in some doubt; see the notes after the results.", "values": {"log_moment_slope_with_log_volume": 4.82, "hydrostatic_bulk_modulus_GPa": 282}, "structure": {"cell": {"a": 2.695, "c": 7.404}, "sites": [["Ni", "1a", 0, 0, 0], ["Ru", "1a", 0, 0, 0.4848], ["Ir", "1b", 0.5, 0.5, 0.2406], ["Pt", "1b", 0.5, 0.5, 0.7521]], "relaxed_in": "r²SCAN", "starting_structure": "a calculated one from the Alexandria database"}, "ground_state": {"method": "r²SCAN", "program": "dft", "energy_above_hull_meV_per_atom": 54, "magnetic_order": "ferromagnetic", "kind_of_order_is_decided_in_this_method": false}, "notes_on_the_results": {"notes": ["With 2% less and more volume (steps of 0.02 in ln V), and the shape and atoms relaxed, in the same magnetic order, the pressure changes by +5.92 and −5.36 GPa, which is a bulk modulus of 282 GPa. Each 1% of volume changes a by 0.29% and c by 0.43%.", "The integral of the spin density's size, which is 0.26 μB per atom, changes by −10.29% when squeezed and by +9.01% when stretched, so d ln m/d ln V is 4.82. The net moment changes by −0.059 and +0.044 μB per formula unit.", "The remaining notes are on the crystal's structure and ground state.", "The magnetic order is undecided, since the lowest states are too close to rank with confidence."]}, "run_times": {"this_property": ["r²SCAN relaxation in a fixed cell, 7 runs (4 atoms, 3,888 k-points, spin-polarised): from 20 s (2 steps) to 39 s (3 steps) on 16 vCPUs, summing to 3.5 min."]}}